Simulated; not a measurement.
{"formula": "CaY3Co8P8", "space_group": "P4/mmm", "property": "relaxed structure and formation energy", "method": {"name": "r²SCAN", "program": "dft", "known_error": "On magnetic metals in our tests, it missed measured formation enthalpies by 0.08 eV per atom and volumes by 2% on average. Its competing phases and elements may have used any of our builds. Put on one zero, their energies agreed within 0.13 meV per atom in nine of ten, but about one magnetic run in fifty ended in another state."}, "notes": ["A learned potential took the relaxation's first steps, and DFT finished it. No distortion of lower symmetry was looked for, except any that an order of spins or orbitals brings, so the crystal may be unstable against one.", "The hull is built from a list of measured and predicted phases of these elements, in the same method. Most of those were relaxed by a learned potential and then loosely by DFT, which in a few left the potential's cell as it was.", "In our tests the cohesive energies of 22 transition metals missed by 0.4 eV per atom on average, and a compound carries its elements' errors in proportion.", "The states at the Fermi level are averaged over about 0.1 eV.", "A label such as Y1 counts that element's sites, in the structure's order.", "Our list of phases has no other structure of this formula, so none was compared.", "r²SCAN puts the magnetic metals Cr, Fe and Co too low in energy beside many of their compounds, so one that has been made can seem unstable, most of all where that element is among its competing phases. In our tests, the formation energies of CoSb, Co₂P, Zr₂Co, HfCo₂, FeGe, FeSi and Cr₃Si lay about 0.1 to 0.2 eV per atom above measured ones, but those of Pt's alloys with Cr or Fe (CrPt₃, FePt, FePt₃ and Fe₃Pt) lay about as far below.", "r²SCAN can give a metal moments that are too large, or that the real one lacks, and can choose the wrong order."], "caution": "Some of these results are doubtful; see the notes after them.", "structure": {"cell": {"a": 3.838, "c": 18.724}, "sites": [["Ca", "1a", 0, 0, 0], ["Y", "1b", 0, 0, 0.5], ["Y", "2h", 0.5, 0.5, 0.2513], ["Co", "4i", 0, 0.5, 0.1266], ["Co", "4i", 0, 0.5, 0.3754], ["P", "2g", 0, 0, 0.1856], ["P", "2g", 0, 0, 0.3153], ["P", "2h", 0.5, 0.5, 0.0659], ["P", "2h", 0.5, 0.5, 0.4357]], "relaxed_in": "r²SCAN", "before_relaxation": {"source": "a guess, made by putting other elements into another crystal's structure, and relaxing or resizing it with learned potentials", "space_group": "P4/mmm", "cell": {"a": 3.828, "c": 18.741}, "sites": [["Ca", "1a", 0, 0, 0], ["Y", "1b", 0, 0, 0.5], ["Y", "2h", 0.5, 0.5, 0.252], ["Co", "4i", 0, 0.5, 0.1273], ["Co", "4i", 0, 0.5, 0.3762], ["P", "2g", 0, 0, 0.1872], ["P", "2g", 0, 0, 0.3155], ["P", "2h", 0.5, 0.5, 0.0669], ["P", "2h", 0.5, 0.5, 0.4369]]}}, "values": {"formation_energy_eV_per_atom": -0.99, "energy_above_hull_meV_per_atom": 0, "cohesive_energy_eV_per_atom": 4.96, "band_gap_eV": 0.0, "states_at_fermi_level_per_eV_per_atom": 0.37, "unenhanced_sommerfeld_coefficient_mJ_per_K2_per_mol_of_atoms": 0.87, "density_g_per_cm3": 6.18, "volume_Å3_per_atom": 13.79, "magnetic_order": "antiferromagnetic", "kind_of_order_is_decided_in_this_method": false, "net_moment_μB_per_formula_unit": 0.0, "dimensions_of_bonding": 3, "is_polar": false, "nearest_neighbours_Å": {"Co–P": 2.21, "Y–P": 2.97, "Ca–P": 2.98}, "neighbours": {"Ca": "8 P at 2.98 Å [2 more P at 3.48 Å]", "Y1 and Y2": "8 P at 2.97 to 2.98 Å and 8 Co at 3.01 to 3.02 Å [2 more P at 3.45 to 3.47 Å]", "Co1": "4 P (2 at 2.21 and 2 at 2.23 Å), 4 Co at 2.71 Å and 2 Y at 3.02 Å [CoP₄ tetrahedron, angles 105 to 120°]", "Co2": "4 P (2 at 2.22 and 2 at 2.23 Å), 4 Co at 2.71 Å and 4 Y (2 at 3.01 and 2 at 3.02 Å) [CoP₄ tetrahedron, angles 105 to 119°]", "P1, P2 and P4": "4 Co at 2.21 to 2.23 Å, 1 P at 2.41 to 2.43 Å and 4 Y at 2.97 to 2.98 Å", "P3": "4 Co at 2.23 Å, 1 P at 2.47 Å and 4 Ca at 2.98 Å"}, "shortest_distances_of_other_pairs_Å": {"Ca–Co": 3.05, "Ca–Ca": 3.84, "Y–Y": 3.84}, "lowest_mixture_of_other_formulas": [{"formula": "YCo2P2", "space_group": "I4/mmm", "share_of_atoms": 0.667, "formation_energy_eV_per_atom": -1.033, "structure_is_by_analogy": true}, {"formula": "Ca3YCo8P8", "space_group": "P4/mmm", "share_of_atoms": 0.333, "formation_energy_eV_per_atom": -0.901, "structure_is_by_analogy": true}], "energy_above_that_mixture_meV_per_atom": -1}, "notes_on_the_results": {"notes": ["Through its 8 P, Ca shares faces with 4 Ca, edges with 4 Ca and 8 Co, and corners with 16 Co. Through its 8 P, each Y shares faces with 4 Y, edges with 4 Y and 8 Co, and corners with 16 Co. Through its 4 P, Co1 shares edges with 2 Ca, 2 Y and 4 Co, and corners with 4 Ca, 4 Y and 4 Co (Co–P–Co 119 to 120°). Through its 4 P, Co2 shares edges with 4 Y and 4 Co, and corners with 8 Y and 4 Co (Co–P–Co 119°).", "The formation energy is relative to fcc Ca, hcp Y (ferromagnetic in r²SCAN, unlike the real metal; the moments lower that metal by about 40 meV per Y atom), ferromagnetic fcc Co (lower in r²SCAN than its usual form) and black P (measured enthalpies usually start from red P or else from white P, which lies higher).", "The relaxed crystal is itself among the listed phases, one built by analogy with a form of La₃PrCo₈P₈.", "The magnetic order is undecided, since the lowest states are too close to rank with confidence."]}, "run_times": {"relaxation_and_ground_state": ["The learned potential PET-OMat, first guess at the structure, which DFT may not use (20 atoms): 10 s on 4 vCPUs (AMD EPYC).", "r²SCAN single point, 2 runs (20 atoms): 20 s (36 k-points, spin-polarised) and 23 s (200 k-points, light settings) on 4 vCPUs (AMD EPYC).", "r²SCAN single point, 54 runs (spin-polarised): from 9 s (20 atoms, 200 k-points, light settings) to 1.9 min (80 atoms, 64 k-points, light settings) on 16 vCPUs (AMD EPYC), summing to 33 min.", "r²SCAN relaxation, 6 runs (spin-polarised, 5 steps): from 23 s (20 atoms, 144 k-points) to 94 s (40 atoms, 72 k-points) on 16 vCPUs (AMD EPYC), summing to 5.5 min.", "r²SCAN single point, 12 runs (spin-polarised, light settings): from 51 s (40 atoms, 100 k-points) to 9.1 min (20 atoms, 200 k-points) on 16 vCPUs (AMD EPYC), summing to 35 min.", "r²SCAN single point with band energies (40 atoms, 162 k-points, bands at 77 k-points, spin-polarised): 2.2 min on 16 vCPUs (AMD EPYC).", "Together these used 20 vCPU-hours."]}}